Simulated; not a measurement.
{"subject": "Diffusion of one B adatom on Ag(111)", "series": ["Adatoms on Ag(111), in which the adatom changes", "B adatoms on metals' close-packed faces, in which the substrate's metal changes"], "substrate": "The cell has Ag₆₄ and one adatom, in 11.53 × 11.53 Å at 60°, and is 22.6 Å high. It was cut from the fcc crystal (a = 4.077 Å in r²SCAN+rVV10), with close-packed rows along x, and its lowest 32 atoms are held. The clean slab was relaxed in each semilocal method, also from one random shake, which found nothing lower by over 0.02 eV. No other reconstruction was tried, whatever the real face does.", "method": {"r²SCAN+rVV10": "Plane-wave PAW in the DFT code, with a cutoff of 450 eV (the middle of a smooth one), 3 × 3 k-points centred on Γ, Gaussian smearing of 0.15 eV extrapolated to zero, and a dipole correction. Sites and saddles were run without spin, unless a test of each found a lower magnetic state. Each site and saddle is converged to 0.03 eV/Å on DFT's own forces, and each saddle's DFT curvature along its path is negative or nearly zero, unless a doubt says otherwise. Forces had an SCF tolerance of 1e-6 eV an atom, which is looser than the default. Each energy had the default, and the program's search for lower electronic states.", "PBEsol": "Converged in the same way at its own lattice constant (-0.6%), with a cutoff of 420 eV. Its points began at r²SCAN+rVV10's, and it had no search of its own for other sites or paths.", "RPBE": "Converged in the same way at its own lattice constant (+3.3%), with a cutoff of 420 eV. r²SCAN+rVV10's points didn't give its barriers, so it had a search of its own, from those paths.", "search": "The learned potential PET-MAD-S v1.6.0, corrected to this case's 12 r²SCAN+rVV10 points, proposed the structures. From 6 unlike places it found 3 sites and traced 3 paths between sites. Exchange with the surface's atoms isn't covered. Every energy here is DFT's, but which sites a saddle joins, and the stability of each point in other directions, rest on that corrected potential.", "left_out": "The energies have no zero-point or thermal part, and no spin–orbit coupling. The cell is neutral, and the surface has no defects but those named."}, "known_errors": ["Against 87 measured barriers on flat faces, mostly of metals, r²SCAN+rVV10's median error is 26% (0.08 eV), more often too high than too low, which misses our mark of 20%. Between cases that share an adatom or a substrate and differ by over 0.1 eV, it has the right order in 169 of 186 pairs, with a mean error of 47% of the mean difference. The measurements have errors too, and those of different laboratories sometimes differ severalfold. On the 67 that all three have, the median errors are 25% in r²SCAN+rVV10, 26% in PBEsol and 19% in RPBE.", "Against 26 measured adsorption energies of metal atoms, nearly all on metals, r²SCAN+rVV10's median error is 26% (0.53 eV; always guessing the measured median gives 15%), and it binds too strongly in 21. That misses our mark of 10%.", "A harder search from other starts, begun on another potential, was made for 24 random cases of this sort. It changed none of 31 barriers by over 0.03 eV, and 2 more had a value in only one of the searches. Rearranged structures are only met by chance, and it met one over 0.1 eV below the usual search's lowest in 1 of those cases. In one its lowest site was 1.6 eV (20%) higher.", "In 15 random cases on flat metals, two more layers with a finer k-mesh and more vacuum changed barriers by a mean of 0.01 eV (2% of their mean size) and at most 0.03 eV, and adsorption energies by a mean of 0.04 eV (1% or less of their mean size) and at most 0.14 eV. In 1 case the larger cell gave no barrier. In one more the two cells' lowest sites were unlike structures, 2.8 eV apart.", "In 11 random cases on flat metals, a wider cell changed barriers by a mean of 0.01 eV (3% of their mean size) and at most 0.07 eV, and adsorption energies by a mean of 0.04 eV (1% of their mean size) and at most 0.11 eV. In one more the two cells' lowest sites were unlike structures, 1.1 eV apart."], "meanings": "An adsorption energy is from the clean slab and the free atom, and is negative where the atom binds. A barrier for hopping is the highest saddle on the lowest route that was found from the adatom's lowest site to a copy of it, less that site's energy. A structure counts as rearranged, and not as a site, if an atom of the slab has left its place, or if the adatom lies over 2 Å below where it would touch the slab from above (by covalent radii).", "energies_eV": {"barrier for hopping, in the easiest direction": {"r²SCAN+rVV10": 0.051, "PBEsol": 0.056, "RPBE": 0.044}, "adsorption energy": {"r²SCAN+rVV10": -3.119, "PBEsol": -3.712, "RPBE": -2.806}}, "agreement_between_methods": ["The barrier for hopping spans 0.012 eV among these 3 methods, or 24% of their mean size.", "The adsorption energy spans 0.906 eV among these 3 methods, or 28% of their mean size.", "They agree on the sign of each energy that more than one of them gives."], "rates_per_second": {"about": "At 25, 100, 250 and 400 °C, for crossing one copy of that saddle from the site that its barrier counts from, by transition-state theory with no tunnelling or recrossing. Every method takes r²SCAN+rVV10's prefactors, which treat the adatom alone, on a held slab, as a quantum harmonic oscillator. The prefactors haven't been checked against measurements, and an error of 0.1 eV in a barrier changes a rate 49-fold at 25 °C and 5.6-fold at 400 °C.", "hopping, in the easiest direction": {"prefactor": "8.4e12, 8.4e12, 8.4e12, 8.4e12 (from vibrations of 11.5, 11.5 and 11.6 THz at the site, and 10.8 and 16.9 THz across the saddle)", "note": "The barrier is under 3 kT from 25 °C in r²SCAN+rVV10, PBEsol and RPBE. The motion is then no longer by separate hops, and the rate is only a scale.", "r²SCAN+rVV10": "1.2e12, 1.7e12, 2.7e12, 3.5e12", "PBEsol": "9.5e11, 1.5e12, 2.4e12, 3.2e12", "RPBE": "1.5e12, 2.1e12, 3.2e12, 3.9e12", "fastest_over_slowest": "1.6, 1.5, 1.3, 1.2"}}, "routes_in_r²SCAN+rVV10": {"barrier for hopping, in the easiest direction": "Routes of this height span the whole plane. On the corrected potential one of them has 4 moves, of 0.9, 0.8, 0.8 and 0.9 Å, and advances by (1.4, 2.5) Å."}, "sites_and_saddles_in_r²SCAN+rVV10": {"lowest site": {"place": "an fcc hollow (above no atom of the second layer)", "nearest_neighbours_A": "3 Ag at 2.09", "height_over_the_clean_slab's_outermost_atom_A": 1.13, "most_displaced_atom_of_the_slab": "Ag, by 0.13 Å", "adatom's_Bader_charge_e": 0.07, "adatom's_Hirshfeld_moment_muB": 0.0, "change_in_the_work_function_eV": 0.07, "atoms_around_the_adatom_A": "B 0.00 0.00 0.00; Ag -1.54 -0.89 -1.09; Ag 1.55 -0.89 -1.09; Ag 0.00 1.78 -1.09; Ag 0.00 -3.32 -1.12; Ag -2.88 1.66 -1.12; Ag 2.88 1.66 -1.12; Ag 0.00 -1.66 -3.46; Ag -1.43 0.83 -3.46; Ag 1.44 0.83 -3.46"}, "saddle of the hop": {"energy_over_the_lowest_site_eV": 0.051, "place": "0.2 Å from a bridge", "nearest_neighbours_A": "2 Ag at 2.04, 1 Ag at 2.29", "height_over_the_clean_slab's_outermost_atom_A": 1.0, "most_displaced_atom_of_the_slab": "Ag, by 0.31 Å", "adatom's_Bader_charge_e": 0.06, "adatom's_Hirshfeld_moment_muB": 0.0, "change_in_the_work_function_eV": 0.05, "adatom's_rough_share_of_the_motion_along_the_path": 0.78, "atoms_around_the_adatom_A": "B 0.00 0.00 0.00; Ag -1.08 -1.39 -1.02; Ag 0.67 1.64 -1.02; Ag 1.83 -1.05 -0.88; Ag -2.19 1.26 -0.88; Ag -0.89 0.51 -3.33; Ag 0.54 -3.69 -1.01; Ag 3.46 1.38 -1.01; Ag 0.52 -1.97 -3.34; Ag 1.97 0.53 -3.34; Ag -0.93 3.92 -1.02; Ag -3.86 -1.16 -1.02"}, "other site 1": {"energy_over_the_lowest_site_eV": 0.002, "place": "an hcp hollow (above an atom of the second layer)", "nearest_neighbours_A": "1 Ag at 2.08, 2 Ag at 2.09", "height_over_the_clean_slab's_outermost_atom_A": 1.07, "most_displaced_atom_of_the_slab": "Ag, by 0.16 Å", "adatom's_Bader_charge_e": 0.09, "adatom's_Hirshfeld_moment_muB": 0.0, "change_in_the_work_function_eV": 0.05, "atoms_around_the_adatom_A": "B 0.00 0.00 0.00; Ag 1.57 0.91 -1.03; Ag -1.57 0.91 -1.03; Ag 0.00 -1.81 -1.03; Ag 0.00 0.00 -3.39; Ag 0.00 3.33 -1.07; Ag -2.88 -1.66 -1.07; Ag 2.88 -1.66 -1.07"}, "other site 2": {"energy_over_the_lowest_site_eV": 0.045, "place": "a bridge", "nearest_neighbours_A": "2 Ag at 2.03, 1 Ag at 2.37", "height_over_the_clean_slab's_outermost_atom_A": 0.96, "most_displaced_atom_of_the_slab": "Ag, by 0.34 Å", "adatom's_Bader_charge_e": 0.05, "adatom's_Hirshfeld_moment_muB": 0.0, "change_in_the_work_function_eV": 0.04, "atoms_around_the_adatom_A": "B 0.00 0.00 0.00; Ag -0.95 1.51 -0.98; Ag 0.84 -1.57 -0.98; Ag 1.94 1.12 -0.80; Ag -2.01 -1.16 -0.83; Ag 0.64 0.37 -3.28; Ag 0.68 3.78 -0.98; Ag 3.62 -1.30 -0.98; Ag -0.77 -2.12 -3.29; Ag -2.22 0.39 -3.29; Ag -0.79 -3.84 -0.97; Ag -3.72 1.24 -0.97"}}, "in_the_other_searches": {"RPBE": {"lowest site": {"place": "a bridge", "nearest_neighbours_A": "2 Ag at 2.06, 1 Ag at 2.35, 1 Ag at 2.38", "size_of_the_adatom's_moment_muB": 0.0}, "saddle of the easiest hop": {"place": "0.4 Å from a bridge", "nearest_neighbours_A": "2 Ag at 2.07, 1 Ag at 2.22", "size_of_the_adatom's_moment_muB": 0.0}}}, "clean_surface": {"work_function_eV": {"r²SCAN+rVV10": 4.53, "PBEsol": 4.61, "RPBE": 4.25}, "top_layer's_d_band_centre_from_the_Fermi_level_eV": {"r²SCAN+rVV10": {"Ag": -4.45}}}, "free_atom": {"moment_muB": {"r²SCAN+rVV10": 1.0, "PBEsol": 1.0, "RPBE": 1.0}}, "run_times": ["r²SCAN+rVV10 relaxation of a bulk metal in the DFT code (1 atoms): 8 s on 8 vCPUs (AMD EPYC).", "r²SCAN+rVV10 relaxation of a clean slab (64 atoms): 305 s on 16 vCPUs (AMD EPYC).", "search for sites and paths on the learned potential PET-MAD-S v1.6.0 (65 atoms): 108 s on 8 vCPUs (AMD EPYC).", "r²SCAN+rVV10 single points that steer the search in the DFT code, 2 runs (65 atoms): 35 to 172 s each on 16 vCPUs (AMD EPYC).", "search for sites and paths on the learned potential PET-MAD-S v1.6.0, corrected to the DFT points so far, 6 runs (65 atoms): 105 to 203 s each on 8 vCPUs (AMD EPYC).", "r²SCAN+rVV10 points that settle a minimum, and its search for lower states, in the DFT code, 3 runs (65 atoms): 454 to 981 s each on 16 vCPUs (AMD EPYC).", "r²SCAN+rVV10 points that settle a saddle, and its search for lower states, in the DFT code, 2 runs (65 atoms): 364 to 367 s each on 16 vCPUs (AMD EPYC).", "r²SCAN+rVV10 single point of a clean slab, with the search for lower states, in the DFT code (64 atoms): 282 s on 16 vCPUs (AMD EPYC).", "r²SCAN+rVV10 states of a free atom in the DFT code (1 atoms): 117 s on 8 vCPUs (AMD EPYC).", "r²SCAN+rVV10 single points for the adatom's vibrations in the DFT code, 2 runs (65 atoms): 263 to 311 s each on 16 vCPUs (AMD EPYC, Intel Xeon).", "PBEsol relaxation of a bulk metal in the DFT code (1 atoms): 8 s on 8 vCPUs (AMD EPYC).", "PBEsol relaxation of a clean slab, 2 runs (64 atoms): 17 to 150 s each on 16 vCPUs (AMD EPYC).", "PBEsol single point of a clean slab, with the search for lower states, in the DFT code (64 atoms): 175 s on 16 vCPUs (AMD EPYC).", "PBEsol states of a free atom in the DFT code (1 atoms): 43 s on 8 vCPUs (AMD EPYC).", "PBEsol points that settle a minimum, and its search for lower states, in the DFT code, 3 runs (65 atoms): 200 to 333 s each on 16 vCPUs (AMD EPYC, Intel Xeon).", "PBEsol points that settle a saddle, and its search for lower states, in the DFT code, 2 runs (65 atoms): 308 to 484 s each on 16 vCPUs (Intel Xeon).", "RPBE relaxation of a bulk metal in the DFT code (1 atoms): 8 s on 8 vCPUs (AMD EPYC).", "RPBE relaxation of a clean slab, 2 runs (64 atoms): 17 to 169 s each on 16 vCPUs (AMD EPYC).", "RPBE single point of a clean slab, with the search for lower states, in the DFT code (64 atoms): 179 s on 16 vCPUs (AMD EPYC).", "RPBE states of a free atom in the DFT code (1 atoms): 189 s on 8 vCPUs (Intel Xeon).", "RPBE points that settle a minimum, and its search for lower states, in the DFT code, 3 runs (65 atoms): 259 to 733 s each on 16 vCPUs (AMD EPYC, Intel Xeon).", "RPBE points that settle a saddle, and its search for lower states, in the DFT code, 2 runs (65 atoms): 340 to 432 s each on 16 vCPUs (Intel Xeon).", "RPBE single points that steer the search in the DFT code (65 atoms): 74 s on 16 vCPUs (Intel Xeon)."]}